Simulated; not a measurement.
{"formula": "Y3BC3", "space_group": "P4/mmm", "property": "electric field gradients and quadrupole couplings", "method": {"name": "r²SCAN", "program": "dft", "known_error": "In our tests on 74 crystals, 83 quadrupole couplings of various elements lay typically 10% from the measured ones, and within 25% four times in five, though small ones can be far off."}, "notes": ["The gradients are for atoms at rest. Vzz is the tensor's principal value of largest size. A coupling is the size of eQVzz/h, for the isotope's tabulated quadrupole moment Q (Stone, IAEA, INDC(NDS)-0833, 2021). A site's number counts its element's sites in the structure's order."], "caution": "Some of these results are doubtful; see the notes after them.", "structure": {"cell": {"a": 3.629, "c": 8.112}, "sites": [["Y", "1a", 0, 0, 0], ["Y", "2h", 0.5, 0.5, 0.2892], ["B", "1b", 0, 0, 0.5], ["C", "1c", 0.5, 0.5, 0], ["C", "2g", 0, 0, 0.3197]], "relaxed_in": "r²SCAN", "starting_structure": "a calculated one, made by putting other elements into a structure from the Materials Project or the Crystallography Open Database and relaxing it with the learned potential PET-OMat"}, "values": {"sites": {"Y1": {"Vzz_1e21_V_per_m2": 5.36, "asymmetry": 0.0}, "Y2": {"Vzz_1e21_V_per_m2": 12.4, "asymmetry": 0.0}, "B": {"Vzz_1e21_V_per_m2": -3.34, "asymmetry": 0.0, "Vzz_axis": "along c (towards a neighbouring C)", "isotope": "11B", "quadrupole_coupling_size_MHz": 3.28, "highest_NQR_line_MHz": 1.64}, "C1": {"Vzz_1e21_V_per_m2": -0.95, "asymmetry": 0.0}, "C2": {"Vzz_1e21_V_per_m2": -1.24, "asymmetry": 0.0}}}, "ground_state": {"method": "r²SCAN", "program": "dft", "energy_above_hull_meV_per_atom": 10, "magnetic_order": "none"}, "notes_on_the_results": {"notes": ["By Löwdin's projections, B's p orbital along the axis of Vzz holds 0.93 electrons, and the two across it 0.72 each on average. These counts move charge from anions to cations, so they compare only between sites with like neighbours, and to about 0.03 electron. In our tests such counts followed large changes of a gradient, but not always those of about 10%.", "At Y1, Y2, C1 and C2, a coarser mesh of k-points may change the gradient by up to a quarter, or by 0.04 × 10²¹ V/m² where it is small.", "The remaining notes are on the crystal's structure and ground state.", "The crystal lies 10 meV per atom above another structure of this formula, one built by analogy with a form of Lu₃BC₃, in space group Cmcm."]}, "run_times": {"this_property": ["r²SCAN single point with electric field gradients (7 atoms, 3,584 k-points): 7 s on 16 vCPUs (AMD EPYC).", "r²SCAN single point with electric field gradients (7 atoms, 1,690 k-points): 12 s on 4 vCPUs (AMD EPYC).", "r²SCAN single point (7 atoms, 784 k-points): 7 s on 4 vCPUs (AMD EPYC).", "Together these used 3.1 vCPU-minutes."]}}